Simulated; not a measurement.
{"formula": "YScO3", "space_group": "Pnma", "property": "point defect", "of": {"defect": "O vacancy", "site": ["O", "8d", 0.1939, 0.5677, 0.691]}, "method": {"name": "HSE06 supercell at one k-point, with the atoms held where r²SCAN left them after a search in PBEsol, and corrected for its size", "program": "VASP 6.6.1, with our DFT code for the band gap and the permittivities, and pydefect 0.10.1 for the correction", "known_error": "Seven anion vacancies' levels were 0.5 eV from measured ones on average."}, "notes": ["The study in r²SCAN has these doubts. A charge more negative than −2 would be unusual for this defect, and isn't counted. Its last electrons may be trapped on the host's atoms beside it. Whether a charge more negative than −2 is stable isn't known, since that turns on an energy that this method can't give. The hybrid ran only on its structures, so a level beside a charge of −3 isn't settled here either.", "The remaining notes are on the crystal's structure and ground state.", "The gap in r²SCAN is typically 20 to 30% too narrow, by our tests."], "caution": "Some of these results are doubtful; see the notes after them.", "values": {"host_band_gap_eV": 6.33, "stable_charges": [2, 1, 0, -1, -2], "further_charges_may_be_stable": true, "transition_levels": [{"charges": "+2/+1", "above_valence_band_eV": 3.33, "below_conduction_band_eV": 3.0}, {"charges": "+1/0", "above_valence_band_eV": 4.08, "below_conduction_band_eV": 2.25}, {"charges": "0/-1", "above_valence_band_eV": 5.49, "below_conduction_band_eV": 0.84}, {"charges": "-1/-2", "above_valence_band_eV": 5.8, "below_conduction_band_eV": 0.53}]}, "structure": {"cell": {"a": 5.712, "b": 7.911, "c": 5.421}, "sites": [["Y", "4c", 0.0631, 0.25, 0.4803], ["Sc", "4a", 0, 0, 0], ["O", "4c", 0.4433, 0.25, 0.6292], ["O", "8d", 0.1939, 0.5677, 0.691]], "relaxed_in": "r²SCAN", "starting_structure": "a calculated one from the Materials Project"}, "ground_state": {"method": "r²SCAN", "program": "our DFT code", "energy_above_hull_meV_per_atom": 15, "magnetic_order": "none"}, "notes_on_the_results": {"notes": ["Charges from +2 to −4 were calculated, in a supercell of 80 atoms whose images lie 10.8 Å apart. There, at one mean-value k-point, away from Γ, VASP relaxed 18 defect structures with PBEsol, and then, with r²SCAN, the best at each charge that the defect held. A relaxation stops, often at its first step in the second functional, once it is predicted to gain under 4 meV more in the first or 8 meV in the second, and that gain is counted. One that runs out of steps may have up to 50 meV left. The size correction (after Kumagai and Oba) uses a static permittivity of 21 to 34 by axis. Of two sites it is on the one that is lowest at a charge of +2, by 0.10 eV in PBEsol. Its other charges were started only there, and on another site its levels may differ.", "VASP then ran HSE06 on seven of the defect's structures and on the perfect cell, with the atoms held. Those are the states that were stable in r²SCAN or might become so, and the hybrid hasn't tested any other charge. The valence-band top is the perfect cell's highest level, moved by r²SCAN's step from its k-point to the true top, and the gap of 6.3 eV is HSE06's by our DFT code.", "As the Fermi level rises through the gap, the defect's charge seems to go from +2 to +1, then 0, then −1, then −2, then −3, then −4. (+2/+1) lies 3.33 eV above the valence-band top and 3.00 eV below the conduction-band bottom. (+1/0) lies 4.08 eV above the valence-band top and 2.25 eV below the conduction-band bottom. (0/−1) lies 5.49 eV above the valence-band top and 0.84 eV below the conduction-band bottom. (−1/−2) lies 5.80 eV above the valence-band top and 0.53 eV below the conduction-band bottom. (−2/−3) isn't settled, and came out 6.10 eV above the valence-band top and 0.23 eV below the conduction-band bottom. (−3/−4) isn't settled, and came out 6.19 eV above the valence-band top and 0.14 eV below the conduction-band bottom.", "Counting from the valence-band top, the study from r²SCAN's energies, in the same gap, has (+2/+1) at 3.25 eV; (+1/0) at 4.04 eV; (0/−1) at 5.31 eV; (−1/−2) at 5.62 eV; (−2/−3) at 5.92 eV. Not all of that study's levels are settled.", "At a charge of +2, its 2 nearest Sc (at first 2.09 Å away) move about 0.25 Å outwards, and its nearest Y (at first 2.26 Å away) moves about 0.3 Å outwards. At a charge of +1, with one unpaired electron and 70% of the atoms' spin on two Y and two Sc, its 2 nearest Sc (at first 2.09 Å away) move about 0.1 Å outwards, and its nearest Y (at first 2.26 Å away) moves about 0.1 Å outwards. At a charge of 0, its 2 nearest Sc (at first 2.09 Å away) move by under 0.05 Å on average, and its nearest Y (at first 2.26 Å away) moves about 0.05 Å inwards. At a charge of −1, with one unpaired electron and 83% of the atoms' spin on two Sc and two Y, its 2 nearest Sc (at first 2.09 Å away) move about 0.15 Å inwards, and its nearest Y (at first 2.26 Å away) moves about 0.05 Å inwards. At a charge of −2, its 2 nearest Sc (at first 2.09 Å away) move about 0.25 Å inwards, and its nearest Y (at first 2.26 Å away) moves about 0.1 Å inwards.", "That near the conduction-band bottom, and at so high a charge, (−2/−3) and (−3/−4) may not lie in the gap at all, given the error of the correction for the cell's size.", "HSE06 often makes so wide a gap too narrow, by a few tenths of an eV or, in the widest, by over 2 eV, so levels may lie further from one edge or both than is given, and one just inside the true gap may be missed."]}, "run_times": {"this_property": ["Our DFT code, r²SCAN single point (20 atoms, 36 k-points): 6 s on 4 vCPUs (AMD EPYC).", "Our DFT code, HSE06 single point with band energies (20 atoms, 24 k-points, bands at 1 k-point): 37 s on 16 vCPUs (AMD EPYC).", "Our DFT code, r²SCAN single point with band energies (20 atoms, 90 k-points, bands at 4 k-points): 14 s on 4 vCPUs (AMD EPYC).", "Our DFT code, r²SCAN DFPT Γ-point phonons, permittivity and Born charges with their ground state (20 atoms, 36 k-points, further k-points of its own for the field's response): 38 s on 16 vCPUs (AMD EPYC).", "pydefect, finite-size charge corrections, 28 runs: 1 to 3 s each on 4 vCPUs, summing to 63 s.", "Its runs, timed or not, include those on the perfect crystal, and the semilocal search for the defect's structures."]}}